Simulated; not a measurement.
{"series": "Responses to fields and strains: Al0.75Sc0.25N with 3 Si on cation sites and 1 cation vacancy, in a cell of 48 formula units, as a film", "what_changes": "the strain", "about": "These values are gathered from the members' own records, and the series may have further members that aren't given here. A pair of members is compared in the methods that have both. The methods disagree on it if two put it in opposite orders, each by more than any stated margin, and it's otherwise too close to tell if one is within that margin. Signs are counted likewise. A percentage is null where the mean size is within the margin. Agreement between methods doesn't show that they're right.", "quantities": [{"quantity": "the wurtzite phase's static permittivity along c", "methods_and_checks": ["DFT, for one domain at 0 K, from structures that the learned potential PET-MAD proposed. Each functional has its own relaxations. Against measurements, the static permittivity of stress-free cells in r²SCAN+rVV10 had errors of −35 to +15% (9 values) in AlN and its alloys."], "members": [{"member": "-3%", "r²SCAN+rVV10": 11.31, "r²SCAN": 11.3, "PBEsol": 12.0, "LDA": 11.79}, {"member": "-2%", "r²SCAN+rVV10": 11.52, "r²SCAN": 11.5, "PBEsol": 12.24, "LDA": 12.03}, {"member": "-1%", "r²SCAN+rVV10": 11.85, "r²SCAN": 11.82, "PBEsol": 12.62, "LDA": 12.41}, {"member": "0%", "r²SCAN+rVV10": 12.28, "r²SCAN": 12.25, "PBEsol": 13.14, "LDA": 12.93}, {"member": "1%", "r²SCAN+rVV10": 12.83, "r²SCAN": 12.77, "PBEsol": 13.83, "LDA": 13.63}, {"member": "2%", "r²SCAN+rVV10": 13.52, "r²SCAN": 13.41, "PBEsol": 14.78, "LDA": 14.68}, {"member": "3%", "r²SCAN+rVV10": 14.63, "r²SCAN": 14.28, "PBEsol": 17.14, "LDA": 17.17}], "agreement": {"margin": 0.05, "all methods": {"on_each_member's_sign": {"agree": 7, "disagree": 0}, "on_each_pair's_order": {"agree": 21, "disagree": 0}}, "r²SCAN against r²SCAN+rVV10": {"on_each_member's_sign": {"agree": 7, "disagree": 0}, "on_each_pair's_order": {"agree": 21, "disagree": 0}, "mean_difference": -0.0871, "mean_absolute_difference_as_percent_of_the_mean_size": 0.7, "mean_absolute_difference_in_changes_between_members_as_percent_of_their_mean_size": 8.2}, "PBEsol against r²SCAN+rVV10": {"on_each_member's_sign": {"agree": 7, "disagree": 0}, "on_each_pair's_order": {"agree": 21, "disagree": 0}, "mean_difference": 1.12, "mean_absolute_difference_as_percent_of_the_mean_size": 8.9, "mean_absolute_difference_in_changes_between_members_as_percent_of_their_mean_size": 45.3}, "LDA against r²SCAN+rVV10": {"on_each_member's_sign": {"agree": 7, "disagree": 0}, "on_each_pair's_order": {"agree": 21, "disagree": 0}, "mean_difference": 0.957, "mean_absolute_difference_as_percent_of_the_mean_size": 7.6, "mean_absolute_difference_in_changes_between_members_as_percent_of_their_mean_size": 51.7}}}, {"quantity": "the wurtzite phase's e33, in C/m²", "methods_and_checks": ["DFT, for one domain at 0 K, from structures that the learned potential PET-MAD proposed. Each functional has its own relaxations. Against measurements, the constants e of stress-free cells in r²SCAN+rVV10 had errors of −13 to +24% (14 values) in AlN and its alloys."], "members": [{"member": "-3%", "r²SCAN+rVV10": 1.43, "r²SCAN": 1.35, "PBEsol": 1.48, "LDA": 1.58}, {"member": "-2%", "r²SCAN+rVV10": 1.69, "r²SCAN": 1.61, "PBEsol": 1.75, "LDA": 1.86}, {"member": "-1%", "r²SCAN+rVV10": 1.96, "r²SCAN": 1.87, "PBEsol": 2.04, "LDA": 2.16}, {"member": "0%", "r²SCAN+rVV10": 2.23, "r²SCAN": 2.14, "PBEsol": 2.36, "LDA": 2.48}, {"member": "1%", "r²SCAN+rVV10": 2.52, "r²SCAN": 2.43, "PBEsol": 2.69, "LDA": 2.82}, {"member": "2%", "r²SCAN+rVV10": 2.85, "r²SCAN": 2.73, "PBEsol": 3.11, "LDA": 3.3}, {"member": "3%", "r²SCAN+rVV10": 3.34, "r²SCAN": 3.11, "PBEsol": 4.04, "LDA": 4.15}], "agreement": {"margin": 0.015, "all methods": {"on_each_member's_sign": {"agree": 7, "disagree": 0}, "on_each_pair's_order": {"agree": 21, "disagree": 0}}, "r²SCAN against r²SCAN+rVV10": {"on_each_member's_sign": {"agree": 7, "disagree": 0}, "on_each_pair's_order": {"agree": 21, "disagree": 0}, "mean_difference": -0.111, "mean_absolute_difference_as_percent_of_the_mean_size": 4.9, "mean_absolute_difference_in_changes_between_members_as_percent_of_their_mean_size": 6.2}, "PBEsol against r²SCAN+rVV10": {"on_each_member's_sign": {"agree": 7, "disagree": 0}, "on_each_pair's_order": {"agree": 21, "disagree": 0}, "mean_difference": 0.207, "mean_absolute_difference_as_percent_of_the_mean_size": 9.1, "mean_absolute_difference_in_changes_between_members_as_percent_of_their_mean_size": 28.3}, "LDA against r²SCAN+rVV10": {"on_each_member's_sign": {"agree": 7, "disagree": 0}, "on_each_pair's_order": {"agree": 21, "disagree": 0}, "mean_difference": 0.333, "mean_absolute_difference_as_percent_of_the_mean_size": 14.5, "mean_absolute_difference_in_changes_between_members_as_percent_of_their_mean_size": 30.7}}}, {"quantity": "the wurtzite phase's d33 with its plane clamped, in pm/V", "methods_and_checks": ["DFT, for one domain at 0 K, from structures that the learned potential PET-MAD proposed. Each functional has its own relaxations. Against measurements, the constants d of stress-free cells in r²SCAN+rVV10 had errors of −22 to +28% (9 values) in AlN and its alloys."], "members": [{"member": "-3%", "r²SCAN+rVV10": 4.55, "r²SCAN": 4.28, "PBEsol": 5.09, "LDA": 5.26}, {"member": "-2%", "r²SCAN+rVV10": 5.82, "r²SCAN": 5.51, "PBEsol": 6.6, "LDA": 6.8}, {"member": "-1%", "r²SCAN+rVV10": 7.39, "r²SCAN": 6.99, "PBEsol": 8.5, "LDA": 8.73}, {"member": "0%", "r²SCAN+rVV10": 9.25, "r²SCAN": 8.8, "PBEsol": 10.9, "LDA": 11.14}, {"member": "1%", "r²SCAN+rVV10": 11.56, "r²SCAN": 11.0, "PBEsol": 14.04, "LDA": 14.35}, {"member": "2%", "r²SCAN+rVV10": 14.73, "r²SCAN": 13.8, "PBEsol": 18.96, "LDA": 20.02}, {"member": "3%", "r²SCAN+rVV10": 21.03, "r²SCAN": 18.33, "PBEsol": 35.68, "LDA": 33.88}], "agreement": {"margin": 0.05, "all methods": {"on_each_member's_sign": {"agree": 7, "disagree": 0}, "on_each_pair's_order": {"agree": 21, "disagree": 0}}, "r²SCAN against r²SCAN+rVV10": {"on_each_member's_sign": {"agree": 7, "disagree": 0}, "on_each_pair's_order": {"agree": 21, "disagree": 0}, "mean_difference": -0.803, "mean_absolute_difference_as_percent_of_the_mean_size": 7.6, "mean_absolute_difference_in_changes_between_members_as_percent_of_their_mean_size": 12.2}, "PBEsol against r²SCAN+rVV10": {"on_each_member's_sign": {"agree": 7, "disagree": 0}, "on_each_pair's_order": {"agree": 21, "disagree": 0}, "mean_difference": 3.63, "mean_absolute_difference_as_percent_of_the_mean_size": 34.2, "mean_absolute_difference_in_changes_between_members_as_percent_of_their_mean_size": 70.8}, "LDA against r²SCAN+rVV10": {"on_each_member's_sign": {"agree": 7, "disagree": 0}, "on_each_pair's_order": {"agree": 21, "disagree": 0}, "mean_difference": 3.69, "mean_absolute_difference_as_percent_of_the_mean_size": 34.8, "mean_absolute_difference_in_changes_between_members_as_percent_of_their_mean_size": 65.1}}}, {"quantity": "the wurtzite phase's thickness coupling kt², in %", "methods_and_checks": ["DFT, for one domain at 0 K, from structures that the learned potential PET-MAD proposed. Each functional has its own relaxations. Against measurements, the coupling of stress-free cells in r²SCAN+rVV10 had errors of −4 to +94% (7 values) in AlN and its alloys."], "members": [{"member": "-3%", "r²SCAN+rVV10": 6.1, "r²SCAN": 5.5, "PBEsol": 6.6, "LDA": 7.4}, {"member": "-2%", "r²SCAN+rVV10": 8.8, "r²SCAN": 8.0, "PBEsol": 9.6, "LDA": 10.6}, {"member": "-1%", "r²SCAN+rVV10": 12.1, "r²SCAN": 11.1, "PBEsol": 13.5, "LDA": 14.7}, {"member": "0%", "r²SCAN+rVV10": 16.0, "r²SCAN": 14.8, "PBEsol": 18.1, "LDA": 19.4}, {"member": "1%", "r²SCAN+rVV10": 20.4, "r²SCAN": 19.1, "PBEsol": 23.6, "LDA": 25.1}, {"member": "2%", "r²SCAN+rVV10": 25.9, "r²SCAN": 24.1, "PBEsol": 31.0, "LDA": 33.7}, {"member": "3%", "r²SCAN+rVV10": 35.2, "r²SCAN": 31.1, "PBEsol": 48.7, "LDA": 48.0}], "agreement": {"margin": 0.15, "all methods": {"on_each_member's_sign": {"agree": 7, "disagree": 0}, "on_each_pair's_order": {"agree": 21, "disagree": 0}}, "r²SCAN against r²SCAN+rVV10": {"on_each_member's_sign": {"agree": 7, "disagree": 0}, "on_each_pair's_order": {"agree": 21, "disagree": 0}, "mean_difference": -1.54, "mean_absolute_difference_as_percent_of_the_mean_size": 8.7, "mean_absolute_difference_in_changes_between_members_as_percent_of_their_mean_size": 9.9}, "PBEsol against r²SCAN+rVV10": {"on_each_member's_sign": {"agree": 7, "disagree": 0}, "on_each_pair's_order": {"agree": 21, "disagree": 0}, "mean_difference": 3.8, "mean_absolute_difference_as_percent_of_the_mean_size": 21.4, "mean_absolute_difference_in_changes_between_members_as_percent_of_their_mean_size": 38.1}, "LDA against r²SCAN+rVV10": {"on_each_member's_sign": {"agree": 7, "disagree": 0}, "on_each_pair's_order": {"agree": 21, "disagree": 0}, "mean_difference": 4.91, "mean_absolute_difference_as_percent_of_the_mean_size": 27.6, "mean_absolute_difference_in_changes_between_members_as_percent_of_their_mean_size": 37.4}}}, {"quantity": "the wurtzite phase's C33, in GPa", "methods_and_checks": ["DFT, for one domain at 0 K, from structures that the learned potential PET-MAD proposed. Each functional has its own relaxations. Against measurements, the stiffness of stress-free cells in r²SCAN+rVV10 had errors of −16 to +14% (19 values) in AlN and its alloys."], "members": [{"member": "-3%", "r²SCAN+rVV10": 315.0, "r²SCAN": 316.0, "PBEsol": 291.0, "LDA": 301.0}, {"member": "-2%", "r²SCAN+rVV10": 290.0, "r²SCAN": 292.0, "PBEsol": 266.0, "LDA": 274.0}, {"member": "-1%", "r²SCAN+rVV10": 265.0, "r²SCAN": 267.0, "PBEsol": 241.0, "LDA": 248.0}, {"member": "0%", "r²SCAN+rVV10": 241.0, "r²SCAN": 244.0, "PBEsol": 216.0, "LDA": 222.0}, {"member": "1%", "r²SCAN+rVV10": 218.0, "r²SCAN": 221.0, "PBEsol": 192.0, "LDA": 197.0}, {"member": "2%", "r²SCAN+rVV10": 193.0, "r²SCAN": 198.0, "PBEsol": 164.0, "LDA": 165.0}, {"member": "3%", "r²SCAN+rVV10": 159.0, "r²SCAN": 170.0, "PBEsol": 113.0, "LDA": 122.0}], "agreement": {"margin": 1.5, "all methods": {"on_each_member's_sign": {"agree": 7, "disagree": 0}, "on_each_pair's_order": {"agree": 21, "disagree": 0}}, "r²SCAN against r²SCAN+rVV10": {"on_each_member's_sign": {"agree": 7, "disagree": 0}, "on_each_pair's_order": {"agree": 21, "disagree": 0}, "mean_difference": 3.86, "mean_absolute_difference_as_percent_of_the_mean_size": 1.6, "mean_absolute_difference_in_changes_between_members_as_percent_of_their_mean_size": 5.2}, "PBEsol against r²SCAN+rVV10": {"on_each_member's_sign": {"agree": 7, "disagree": 0}, "on_each_pair's_order": {"agree": 21, "disagree": 0}, "mean_difference": -28.3, "mean_absolute_difference_as_percent_of_the_mean_size": 11.8, "mean_absolute_difference_in_changes_between_members_as_percent_of_their_mean_size": 11.0}, "LDA against r²SCAN+rVV10": {"on_each_member's_sign": {"agree": 7, "disagree": 0}, "on_each_pair's_order": {"agree": 21, "disagree": 0}, "mean_difference": -21.7, "mean_absolute_difference_as_percent_of_the_mean_size": 9.0, "mean_absolute_difference_in_changes_between_members_as_percent_of_their_mean_size": 13.7}}}]}